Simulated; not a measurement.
{"formula": "CsPbSeF", "space_group": "R-3m", "property": "relaxed structure and formation energy", "method": {"name": "r²SCAN+rVV10", "program": "dft"}, "notes": ["A learned potential took the relaxation's first steps, and DFT finished it. No distortion of lower symmetry was looked for, except any that an order of spins or orbitals brings, so the crystal may be unstable against one.", "The values with spin–orbit coupling rest on a further run, with no atom moved. All the others leave it out. In our tests on four compounds of Pb, formation energies lay 0.12 eV per atom below measured enthalpies on average without the coupling, and 0.03 below with it.", "The hull is built from a list of measured and predicted phases of these elements, in the same method. Most of those were relaxed by a learned potential and then loosely by DFT, which in a few left the potential's cell as it was.", "Without spin–orbit coupling, which lowers free atoms of Tl, Pb, Bi and Po, the cohesive energy is too high.", "The formation energy is relative to bcc Cs, fcc Pb, trigonal Se and F₂ molecules.", "Our list of phases has no other structure of this formula, so none was compared.", "Without spin–orbit coupling, the gap in r²SCAN+rVV10 of a compound of Pb, Bi or Po can be far wider than the real one, as it is in PbTe and Bi₂Te₃.", "With spin–orbit coupling a gap in r²SCAN+rVV10 is usually too narrow, so it needn't be nearer the real one than the gap without."], "structure": {"cell": {"a": 5.142, "c": 32.846}, "sites": [["Cs", "6c", 0, 0, 0.124], ["Pb", "6c", 0, 0, 0.2892], ["Se", "6c", 0, 0, 0.3829], ["F", "6c", 0, 0, 0.2128]], "relaxed_in": "r²SCAN+rVV10", "before_relaxation": {"source": "a calculated one from the Alexandria database", "space_group": "R-3m", "cell": {"a": 5.221, "c": 33.792}, "sites": [["Cs", "6c", 0, 0, 0.1235], ["Pb", "6c", 0, 0, 0.2899], ["Se", "6c", 0, 0, 0.3807], ["F", "6c", 0, 0, 0.2123]]}}, "values": {"formation_energy_eV_per_atom": -1.704, "energy_above_hull_meV_per_atom": 90, "cohesive_energy_eV_per_atom": 3.57, "band_gap_eV": 1.86, "gap_is_direct": false, "least_direct_gap_eV": 2.27, "density_g_per_cm3": 5.8, "volume_Å3_per_atom": 31.34, "magnetic_order": "none", "formation_energy_with_spin_orbit_eV_per_atom": -1.652, "band_gap_with_spin_orbit_eV": 1.3, "least_direct_gap_with_spin_orbit_eV": 1.51, "dimensions_of_bonding": 3, "is_polar": false, "nearest_neighbours_Å": {"Pb–F": 2.51, "Cs–F": 2.92, "Pb–Se": 2.97}, "neighbours": {"Cs": "4 F (1 at 2.92 and 3 at 2.97 Å) and 3 Se at 3.84 Å", "Pb": "1 F at 2.51 Å and 4 Se (3 at 2.97 and 1 at 3.08 Å) [PbFSe₄ trigonal bipyramid]", "Se": "4 Pb (3 at 2.97 and 1 at 3.08 Å) and 3 Cs at 3.84 Å", "F": "1 Pb at 2.51 Å and 4 Cs (1 at 2.92 and 3 at 2.97 Å)"}, "shortest_distances_of_other_pairs_Å": {"Cs–Pb": 3.96}, "lowest_mixture_of_other_formulas": [{"formula": "CsF", "space_group": "Fm-3m", "share_of_atoms": 0.5, "formation_energy_eV_per_atom": -2.919, "structure_is_from": "the Materials Project"}, {"formula": "PbSe", "space_group": "Fm-3m", "share_of_atoms": 0.5, "formation_energy_eV_per_atom": -0.669, "structure_is_from": "the Materials Project"}], "energy_above_that_mixture_meV_per_atom": 90}, "notes_on_the_results": {"notes": ["Through its 4 Se and 1 F, Pb shares edges with 3 Pb, and corners with 6 Pb (Pb–Se–Pb 120°). That count leaves out Cs.", "No moments survive from a start with parallel spins.", "The band gap is indirect, from a point near k = (0.25, 0.38, 1) to a point near k = (0.13, 0.12, 0.75). The least direct gap lies at a point near k = (0.3, 0.3, 0). Here k is in the reciprocal axes of the conventional cell."], "on_the_method": {"known_error": "On compounds with a large volume per atom in our tests, it missed measured formation enthalpies by 0.06 eV per atom and volumes by 1.7% on average. Its competing phases and elements may have used any of our builds. Put on one zero, their energies agreed within 0.13 meV per atom in nine of ten, but about one magnetic run in fifty ended in another state."}}, "run_times": {"relaxation_and_ground_state": ["The learned potential PET-MAD, first guess at the structure, which DFT may not use (8 atoms): 13 s on 4 vCPUs (Intel Xeon).", "r²SCAN+rVV10 single point, 3 runs (8 atoms): from 11 s (32 k-points) to 19 s (200 k-points) on 4 vCPUs (Intel Xeon), summing to 46 s.", "r²SCAN+rVV10 relaxation (8 atoms, 49 k-points, 6 steps): 24 s on 4 vCPUs (Intel Xeon).", "r²SCAN+rVV10 single point with band energies, 2 runs (8 atoms, 49 k-points): 16 s (bands at 45 k-points) and 19 s (bands at 37 k-points) on 4 vCPUs (Intel Xeon).", "r²SCAN+rVV10+SOC single point with band energies, 2 runs (8 atoms, 32 k-points): 8 s (with a search for the band edges over many further k-points) and 10 s (bands at 13 k-points) on 16 vCPUs (Intel Xeon).", "Together these used 13 vCPU-minutes."]}}